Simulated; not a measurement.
{"formula": "CuSc2B4O10", "space_group": "P2_1/c", "property": "refractive index and optical absorption", "method": {"name": "r²SCAN by independent particles, moved to HSE06's gap, without excitons, local fields, phonons or spin–orbit coupling", "program": "dft", "known_error": "We have no test on magnets, and in our tests on 54 other crystals with direct gaps over 1.2 eV, it missed the refractive index measured below the gap by 3% on average."}, "notes": ["The onsets share the error of HSE06's gap. In our tests on nine magnetic oxides of copper, HSE06's gap was always wider than the measured one, by 1.4 eV on average.", "Coordinates of k are in the reciprocal axes of the conventional cell.", "The remaining notes are on the crystal's structure and ground state.", "r²SCAN can choose the wrong magnetic order, or give one to a crystal that really has none."], "caution": "Some of these results are doubtful; see the notes after them.", "values": {"refractive_index_at_long_wavelengths": 1.84, "electronic_permittivity": 3.4, "refractive_index_at_589_nm": 1.87, "refractive_index_at_589_nm_by_polarisation": {"along b": 1.83, "along a": 1.87, "along c": 1.9}, "birefringence_at_long_wavelengths": 0.066, "birefringence_at_589_nm": 0.072, "abbe_number": 55, "onset_of_direct_absorption_at_1_per_μm_eV": 4.19, "onset_above_band_gap_eV": 0.06, "onset_of_direct_absorption_at_10_per_μm_eV": 5.36, "direct_absorption_at_589_nm_per_μm": 0, "efficiency_of_an_ideal_solar_cell_0.5_μm_thick_by_direct_absorption_percent": 0.0}, "structure": {"cell": {"a": 4.453, "b": 7.018, "c": 9.124, "beta": 90.74}, "sites": [["Cu", "2a", 0, 0, 0], ["Sc", "4e", 0.0052, 0.0937, 0.6604], ["B", "4e", 0.4637, 0.2263, 0.4249], ["B", "4e", 0.47, 0.5962, 0.3307], ["O", "4e", 0.208, 0.0895, 0.1719], ["O", "4e", 0.2209, 0.105, 0.4642], ["O", "4e", 0.3206, 0.0933, 0.8611], ["O", "4e", 0.3348, 0.6542, 0.1895], ["O", "4e", 0.3542, 0.7282, 0.4427]], "relaxed_in": "r²SCAN", "starting_structure": "a calculated one from the Open Quantum Materials Database"}, "ground_state": {"method": "r²SCAN", "program": "dft", "energy_above_hull_meV_per_atom": 11, "magnetic_order": "antiferromagnetic", "kind_of_order_is_decided_in_this_method": false}, "notes_on_the_results": {"notes": ["Every transition is moved up by 2.58 eV, which makes the least direct gap 4.18 eV, as in HSE06. The band gap in HSE06 is 4.13 eV, and without phonons nothing is absorbed between the two.", "The transition across r²SCAN's least direct gap, at a point near k = (0.39, 0.4, 0.36), is forbidden or nearly so: its Kane energy 2|p|²/m is under 0.01 eV. No transition at that point up to 3.0 eV higher has a mean Kane energy of 1 eV.", "Some polarisation reaches 1 per μm at 4.18 eV, but from 4.26 to 4.50 eV none does, and only at 4.57 eV do they all. The first polarisation lies along a and the last at 21° from a, 19° apart. In between, the strongest absorption falls back to 0.00 per μm, at 4.38 eV.", "Up to 11 eV, the mean ε₂, smoothed, has 5 peaks, of which the lowest in energy and the most prominent are 0.14 at 4.6 eV, 1.2 at 6.4 eV, 2.7 at 8.7 eV and 3.9 at 10.6 eV.", "The shift exceeds the gap that it corrects, so the strength of the absorption near the edge is uncertain. Where that absorption is strong, the index is uncertain too, even at long wavelengths. In a magnet one shift for all transitions is crude, and those within an ion's own shell, which colour many such crystals, are missing.", "A weaker band lies below the main absorption, and the onset at 1 per μm may be either's.", "The remaining notes are on the crystal's structure and ground state.", "The magnetic order is undecided, since the lowest states are too close to rank with confidence.", "The gap depends on the order: in r²SCAN and on the same k-points, another state, with a net moment of 1.0 μB per formula unit, has a gap that is 0.08 eV narrower.", "Without a U, the gap in r²SCAN of a compound with moments on an open d shell can be several times too narrow."]}, "run_times": {"this_property": ["HSE06 single point with band energies (34 atoms, 30 k-points, bands at 7 k-points, spin-polarised): 94 s on 16 vCPUs (AMD EPYC).", "r²SCAN single point with independent-particle optics, 2 runs (34 atoms, 144 k-points, spin-polarised): 93 s (1 k-point for the optics, 63 empty bands) and 31 min (95 empty bands) on 16 vCPUs (AMD EPYC).", "Together these used 9.1 vCPU-hours."]}}